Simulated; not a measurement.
{"formula": "YSb3Se6", "space_group": "P2_1/m", "property": "spin–orbit splittings at the band edges", "method": {"name": "r²SCAN with spin–orbit coupling", "program": "dft", "known_error": "In our tests on 11 semiconductors with no atom heavier than tellurium, r²SCAN's split-off energies were typically 5% under the measured ones (in Carrier and Wei, arXiv:cond-mat/0403409), while its gaps are usually too narrow, and its spin splittings have had only one test against measurement (Sakano et al., arXiv:1205.3005)."}, "notes": ["The bands, and so the gap, were made self-consistent with spin–orbit coupling, with no atom moved.", "The crystal has an inversion, which with time reversal keeps every level twofold, so no band's spins are split.", "Coordinates of k are in the reciprocal axes of the conventional cell.", "The remaining notes are on the crystal's structure and ground state.", "Without spin–orbit coupling, a narrow gap in r²SCAN+rVV10 of a compound of Sb, Te, Hg or Tl can be too wide as well as too narrow."], "structure": {"cell": {"a": 11.84, "b": 3.966, "c": 12.062, "beta": 101.63}, "sites": [["Y", "2e", 0.185, 0.25, 0.0266], ["Sb", "2e", 0.3383, 0.25, 0.4181], ["Sb", "2e", 0.5887, 0.25, 0.1595], ["Sb", "2e", 0.9723, 0.25, 0.7025], ["Se", "2e", 0.1207, 0.25, 0.452], ["Se", "2e", 0.2583, 0.25, 0.7934], ["Se", "2e", 0.6133, 0.25, 0.432], ["Se", "2e", 0.622, 0.25, 0.9529], ["Se", "2e", 0.7849, 0.25, 0.7837], ["Se", "2e", 0.9623, 0.25, 0.1083]], "relaxed_in": "r²SCAN+rVV10", "starting_structure": "a calculated one from the Alexandria database"}, "values": {"r²SCAN_gap_without_the_coupling_eV": 0.73, "r²SCAN_gap_with_the_coupling_eV": 0.66, "valence_top_at": "near k = (0.17, 0, 0.31)", "conduction_bottom_at": "zone-boundary point k = (0.5, 0, 0)", "valence_spin_splitting_meV": 0, "valence_spin_splitting_coefficient_α_eV_Å": 0, "conduction_spin_splitting_meV": 0, "conduction_spin_splitting_coefficient_α_eV_Å": 0}, "ground_state": {"method": "r²SCAN+rVV10", "program": "dft", "energy_above_hull_meV_per_atom": 12, "magnetic_order": "none"}, "notes_on_the_results": {"notes": ["Without the coupling, neither edge is a threefold level that lies clear of the other bands, so no split-off energy is given."]}, "run_times": {"this_property": ["r²SCAN single point, 2 runs (20 atoms): 9 s (18 k-points) and 41 s (72 k-points) on 4 vCPUs.", "r²SCAN single point with band energies (20 atoms, 40 k-points, bands at 101 k-points): 4 s on one H100 GPU.", "r²SCAN single point with band energies, 2 runs (20 atoms, 40 k-points): 21 s (bands at 11 k-points) and 84 s (bands at 38 k-points) on 4 vCPUs.", "r²SCAN+SOC single point with band energies (20 atoms, 36 k-points, with a search for the band edges over many further k-points): 86 s on 16 vCPUs (Intel Xeon).", "Together these used 33 vCPU-minutes and 4 s of an H100."]}}